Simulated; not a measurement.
{"formula": "Mn2PtS6", "space_group": "C2/m", "property": "infrared spectrum", "method": {"name": "r²SCAN+rVV10, from the harmonic vibrations at Γ and the Born charges, with those charges from Berry phases, and with the electronic permittivity in HSE06", "program": "dft", "known_error": "In our tests of r²SCAN on 200 measured infrared and Raman lines of 41 crystals, half of the frequencies were within 1.6% and nine in ten within 7%, soft ones worst, but no intensity was compared with a measurement; none of those tests was on a magnet."}, "notes": ["In our tests HSE06's electronic permittivity was 5% below the measured one in MnO, and 7 to 25% below PBEsol+U's in four oxides.", "By symmetry, the optical modes are 8Ag + 4Bg, seen in Raman spectra alone; and 4Au + 8Bu, seen in infrared spectra alone.", "Only a few kinds of bond are examined in naming a mode's motion, so it may also stretch others.", "The lines are at their harmonic, transverse frequencies. Stability away from Γ wasn't calculated. Intensities are areas, averaged over directions and for a mole of the formula as it's written. A relative one has the largest as 100, and is null where symmetry forbids the line. Brackets give the direction of the field that is absorbed. Only the main shares of the kinetic energy are given.", "The values leave out spin–orbit coupling.", "The remaining notes are on the crystal's structure and ground state.", "Without a U, the gap in r²SCAN+rVV10 of a compound with moments on an open d shell can be several times too narrow.", "r²SCAN+rVV10 can choose the wrong magnetic order, or give one to a crystal that really has none."], "values": {"infrared_active_lines": 12, "strongest_line_cm-1": 283, "its_intensity_km_per_mol": 1592, "total_intensity_km_per_mol": 3320, "highest_polar_longitudinal_frequency_cm-1": 377, "lines": [{"frequency_cm-1": 91, "symmetry": "Bu (⊥ b)", "relative_intensity": 0, "raman_active": false, "kinetic_energy": "Pt 38%, S 37%, Mn 25%"}, {"frequency_cm-1": 104, "symmetry": "Ag", "relative_intensity": null, "raman_active": true, "kinetic_energy": "S 54%, Mn 46%"}, {"frequency_cm-1": 105, "symmetry": "Au (∥ b)", "relative_intensity": 0, "raman_active": false, "kinetic_energy": "Pt 38%, S 33%, Mn 28%"}, {"frequency_cm-1": 123, "symmetry": "Bg", "relative_intensity": null, "raman_active": true, "kinetic_energy": "S 50%, Mn 50%"}, {"frequency_cm-1": 153, "symmetry": "Bu (⊥ b)", "relative_intensity": 3, "raman_active": false, "kinetic_energy": "Pt 37%, S 32%, Mn 31%"}, {"frequency_cm-1": 183, "symmetry": "Ag", "relative_intensity": null, "raman_active": true, "kinetic_energy": "S 55%, Mn 45%"}, {"frequency_cm-1": 253, "symmetry": "Au (∥ b)", "relative_intensity": 0, "raman_active": false, "kinetic_energy": "S 100%", "motion": "stretches Mn–S"}, {"frequency_cm-1": 258, "symmetry": "Bg", "relative_intensity": null, "raman_active": true, "kinetic_energy": "S 99%", "motion": "stretches Mn–S"}, {"frequency_cm-1": 264, "symmetry": "Bg", "relative_intensity": null, "raman_active": true, "kinetic_energy": "S 51%, Mn 49%", "motion": "stretches Mn–S"}, {"frequency_cm-1": 272, "symmetry": "Ag", "relative_intensity": null, "raman_active": true, "kinetic_energy": "S 99%"}, {"frequency_cm-1": 283, "symmetry": "Au (∥ b)", "relative_intensity": 100, "raman_active": false, "kinetic_energy": "S 51%, Mn 49%", "motion": "stretches Mn–S"}, {"frequency_cm-1": 287, "symmetry": "Bu (⊥ b)", "relative_intensity": 40, "raman_active": false, "kinetic_energy": "S 83%"}, {"frequency_cm-1": 293, "symmetry": "Bu (⊥ b)", "relative_intensity": 7, "raman_active": false, "kinetic_energy": "S 81%, Pt 16%", "motion": "stretches Pt–S"}, {"frequency_cm-1": 303, "symmetry": "Bg", "relative_intensity": null, "raman_active": true, "kinetic_energy": "S 100%", "motion": "stretches Pt–S"}, {"frequency_cm-1": 306, "symmetry": "Ag", "relative_intensity": null, "raman_active": true, "kinetic_energy": "S 71%, Mn 29%"}, {"frequency_cm-1": 306, "symmetry": "Bu (⊥ b)", "relative_intensity": 5, "raman_active": false, "kinetic_energy": "S 88%", "motion": "stretches Pt–S"}, {"frequency_cm-1": 315, "symmetry": "Bu (⊥ b)", "relative_intensity": 9, "raman_active": false, "kinetic_energy": "S 90%"}, {"frequency_cm-1": 315, "symmetry": "Ag", "relative_intensity": null, "raman_active": true, "kinetic_energy": "S 99%"}, {"frequency_cm-1": 319, "symmetry": "Au (∥ b)", "relative_intensity": 11, "raman_active": false, "kinetic_energy": "S 78%, Pt 22%", "motion": "stretches Pt–S"}, {"frequency_cm-1": 327, "symmetry": "Ag", "relative_intensity": null, "raman_active": true, "kinetic_energy": "S 78%, Mn 22%", "motion": "stretches Mn–S"}, {"frequency_cm-1": 338, "symmetry": "Bu (⊥ b)", "relative_intensity": 31, "raman_active": false, "kinetic_energy": "S 63%, Mn 33%", "motion": "stretches Mn–S"}, {"frequency_cm-1": 348, "symmetry": "Ag", "relative_intensity": null, "raman_active": true, "kinetic_energy": "S 96%", "motion": "stretches Pt–S"}, {"frequency_cm-1": 356, "symmetry": "Ag", "relative_intensity": null, "raman_active": true, "kinetic_energy": "Mn 53%, S 47%", "motion": "stretches Mn–S"}, {"frequency_cm-1": 376, "symmetry": "Bu (⊥ b)", "relative_intensity": 0, "raman_active": false, "kinetic_energy": "S 49%, Mn 49%", "motion": "stretches Mn–S"}]}, "structure": {"cell": {"a": 15.04, "b": 3.42, "c": 6.907, "beta": 104.62}, "sites": [["Mn", "4i", 0.3313, 0, 0.6645], ["Pt", "2a", 0, 0, 0], ["S", "4i", 0.1639, 0, 0.0993], ["S", "4i", 0.1709, 0, 0.5698], ["S", "4i", 0.4925, 0, 0.7578]], "relaxed_in": "r²SCAN+rVV10", "starting_structure": "a calculated one from the Alexandria database"}, "ground_state": {"method": "r²SCAN+rVV10", "program": "dft", "energy_above_hull_meV_per_atom": 20, "magnetic_order": "antiferromagnetic"}, "notes_on_the_results": {"notes": ["The Born charges, as means over directions and each element's atoms, are 3.44 for Mn, 1.47 for Pt and −1.39 for S. A line's dipole needn't follow from the mean Born charges, since their principal values run from 0.50 to 5.13 for Mn, from −0.09 to 2.28 for Pt and from −2.56 to 0.00 for S."]}, "run_times": {"this_property": ["r²SCAN+rVV10 finite-difference Γ-point phonons with their ground state (18 atoms, 80 k-points, spin-polarised): 11 min on 16 vCPUs (Intel Xeon).", "r²SCAN+rVV10 single point with Berry-phase polarisation, 19 runs (18 atoms, 363 k-points, spin-polarised): 28 s to 3.8 min each on 16 vCPUs, summing to 39 min.", "HSE06 single point (18 atoms, 40 k-points, spin-polarised): 2.2 min on 16 vCPUs (Intel Xeon).", "HSE06 DFPT permittivity and Born charges with their ground state (18 atoms, 40 k-points, further k-points of its own for the field's response, spin-polarised): 16 min on 32 vCPUs (AMD EPYC).", "Together these used 23 vCPU-hours."]}}